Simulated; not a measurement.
{"formula": "Sc3Ni3Si", "space_group": "C2/m", "property": "relaxed structure and formation energy", "method": {"name": "r²SCAN", "program": "dft", "known_error": "On alloys and other crystals with few anions or none in our tests, it missed measured formation enthalpies by 0.05 eV per atom and volumes by 1.5% on average. Its competing phases and elements may have used any of our builds. Put on one zero, their energies agreed within 0.13 meV per atom in nine of ten, but about one magnetic run in fifty ended in another state."}, "notes": ["A learned potential took the relaxation's first steps, and DFT finished it. No distortion of lower symmetry was looked for, except any that an order of spins or orbitals brings, so the crystal may be unstable against one.", "The hull is built from a list of measured and predicted phases of these elements, in the same method. Most of those were relaxed by a learned potential and then loosely by DFT, which in a few left the potential's cell as it was.", "In our tests the cohesive energies of 22 transition metals missed by 0.4 eV per atom on average, and a compound carries its elements' errors in proportion.", "The states at the Fermi level are averaged over about 0.1 eV.", "A label such as Sc1 counts that element's sites, in the structure's order.", "The formation energy is relative to hcp Sc (ferromagnetic in r²SCAN, unlike the real metal; the moments lower that metal by about 40 meV per Sc atom), ferromagnetic fcc Ni and diamond Si.", "Our list of phases has no other structure of this formula, so none was compared."], "values": {"formation_energy_eV_per_atom": -0.582, "energy_above_hull_meV_per_atom": 77, "cohesive_energy_eV_per_atom": 4.97, "band_gap_eV": 0.0, "states_at_fermi_level_per_eV_per_atom": 0.7, "unenhanced_sommerfeld_coefficient_mJ_per_K2_per_mol_of_atoms": 1.65, "density_g_per_cm3": 5.03, "volume_Å3_per_atom": 15.98, "magnetic_order": "none", "dimensions_of_bonding": 3, "is_polar": false, "nearest_neighbours_Å": {"Ni–Si": 2.25, "Ni–Ni": 2.36, "Sc–Ni": 2.68, "Sc–Si": 2.7}, "neighbours": {"Sc1": "3 Si (1 at 2.70 and 2 at 2.73 Å), 7 Ni at 2.76 to 2.94 Å and 4 Sc (1 at 3.22, 2 at 3.35 and 1 at 3.45 Å) [1 more Si at 3.30 Å]", "Sc2": "7 Ni (1 at 2.68, 4 at 2.75 and 2 at 2.79 Å) and 6 Sc (2 at 3.30 and 4 at 3.36 Å)", "Sc3": "6 Ni at 2.71 to 3.07 Å, 2 Si at 2.85 Å and 6 Sc at 3.30 to 3.45 Å", "Ni1": "3 Si (2 at 2.25 and 1 at 2.34 Å), 6 Sc at 2.76 to 3.07 Å and 3 Ni (1 at 2.80 and 2 at 2.90 Å)", "Ni2": "2 Ni at 2.36 and 2.38 Å (110° apart) and 7 Sc (1 at 2.68, 4 at 2.75 and 2 at 2.76 Å)", "Ni3": "1 Si at 2.32 Å, 1 Ni at 2.38 Å (Si–Ni–Ni 115°) and 7 Sc at 2.71 to 2.84 Å", "Si": "4 Ni (2 at 2.25, 1 at 2.32 and 1 at 2.34 Å) and 5 Sc (1 at 2.70, 2 at 2.73 and 2 at 2.85 Å)"}, "shortest_distances_of_other_pairs_Å": {"Si–Si": 3.56}, "lowest_mixture_of_other_formulas": [{"formula": "Sc2Ni3Si", "space_group": "P6_3/mmc", "share_of_atoms": 0.536, "formation_energy_eV_per_atom": -0.735, "structure_is_by_analogy": true}, {"formula": "ScNi", "space_group": "Pm-3m", "share_of_atoms": 0.321, "formation_energy_eV_per_atom": -0.466, "structure_is_from": "the Materials Project"}, {"formula": "Sc5Si3", "space_group": "P6_3/mcm", "share_of_atoms": 0.143, "formation_energy_eV_per_atom": -0.81, "structure_is_from": "the Materials Project"}], "energy_above_that_mixture_meV_per_atom": 77}, "structure": {"cell": {"a": 9.417, "b": 3.706, "c": 13.477, "beta": 108.01}, "sites": [["Sc", "4i", 0.0164, 0, 0.3844], ["Sc", "4i", 0.1086, 0, 0.9244], ["Sc", "4i", 0.2424, 0, 0.226], ["Ni", "4i", 0.3438, 0, 0.4658], ["Ni", "4i", 0.3938, 0, 0.9252], ["Ni", "4i", 0.4664, 0, 0.7711], ["Si", "4i", 0.2707, 0, 0.6164]], "relaxed_in": "r²SCAN", "before_relaxation": {"source": "a calculated one from the Alexandria database", "space_group": "C2/m", "cell": {"a": 9.556, "b": 3.594, "c": 13.818, "beta": 107.11}, "sites": [["Sc", "4i", 0.0102, 0, 0.3829], ["Sc", "4i", 0.1077, 0, 0.9241], ["Sc", "4i", 0.2394, 0, 0.2252], ["Ni", "4i", 0.3437, 0, 0.4676], ["Ni", "4i", 0.3927, 0, 0.9248], ["Ni", "4i", 0.471, 0, 0.7699], ["Si", "4i", 0.2749, 0, 0.6197]]}}, "notes_on_the_results": {"notes": ["No lower state came from starting with parallel or opposed spins."]}, "run_times": {"relaxation_and_ground_state": ["The learned potential PET-OMat, first guess at the structure, which DFT may not use (14 atoms): 9 s on 4 vCPUs (Intel Xeon).", "r²SCAN single point, 2 runs (14 atoms): 25 s (144 k-points, light settings) and 46 s (54 k-points, spin-polarised) on 4 vCPUs (Intel Xeon).", "r²SCAN single point, 10 runs: from 7 s (14 atoms, 192 k-points, light settings) to 49 s (28 atoms, 96 k-points, spin-polarised, light settings) on 16 vCPUs, summing to 3.2 min.", "r²SCAN relaxation (14 atoms, 216 k-points, 8 steps): 27 s on 16 vCPUs (AMD EPYC).", "r²SCAN single point with band energies (14 atoms, 225 k-points, bands at 294 k-points): 26 s on 16 vCPUs (AMD EPYC).", "Together these used 71 vCPU-minutes."]}}